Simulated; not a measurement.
{"formula": "LaScIr", "space_group": "P4/nmm", "property": "Mössbauer parameters", "of": {"nucleus": "193Ir"}, "method": {"name": "r²SCAN", "program": "dft", "known_error": "These runs use's own PAW data, which differ from the ground state's."}, "notes": ["Spin–orbit coupling is left out, which can move the gradients at and beside Ir. In our tests it moved some heavy elements' by next to nothing, and Bi's in Bi₂Se₃ by over half."], "caution": "The crystal's structure or ground state is in some doubt; see the notes after the results.", "structure": {"origin_choice": 2, "cell": {"a": 4.625, "c": 6.686}, "sites": [["La", "2c", 0.25, 0.25, 0.3733], ["Sc", "2a", 0.75, 0.25, 0], ["Ir", "2c", 0.25, 0.25, 0.7767]], "relaxed_in": "r²SCAN", "starting_structure": "a calculated one from the Alexandria database"}, "values": {"sites": {"Ir": {"isomer_shift_mm_per_s": 2.51, "quadrupole_splitting_mm_per_s": 5.29, "Vzz_1e21_V_per_m2": 34.3, "asymmetry": 0, "Vzz_axis": "along c (towards a neighbouring La)"}}}, "ground_state": {"method": "r²SCAN", "program": "dft", "energy_above_hull_meV_per_atom": 8, "magnetic_order": "none"}, "notes_on_the_results": {"notes": ["The parameters are for atoms at rest. Velocities are for the γ ray of 73 keV. The splitting has the sign of eQVzz, for the ground level's tabulated quadrupole moment Q of +751 mb (Stone, IAEA, INDC(NDS)-0833, 2021).", "By Löwdin's projections in the DFT code, Ir's d orbitals hold 8.12 electrons, and dxy + dx²−y² − (dxz + dyz)/2 − dz² is +0.03, with z along the axis of Vzz. These counts move charge from anions to cations, so they compare only between sites with like neighbours, and to about 0.03 electron. A positive imbalance makes Vzz more positive, but uneven p orbitals, which aren't counted, often outweigh it.", "The isomer shift is against Ir metal, from the density at the nucleus by a straight line that is fitted to the measured shifts of 7 sites. So few sites make the known error itself unsure, and five of them are complex ions, which we calculated in salts of our own choice.", "The remaining notes are on the crystal's structure and ground state.", "Another structure of this formula, one built by analogy with a form of LaIrIn, in space group Pnma, lies 7 meV per atom below the crystal."]}, "run_times": {"this_property": ["r²SCAN single point with electric field gradients (6 atoms, 2,700 k-points): 86 s on 4 vCPUs (Intel Xeon).", "r²SCAN single point with electric field gradients on a coarser k-mesh as a check (6 atoms, 1,280 k-points): 29 s on 4 vCPUs (Intel Xeon).", "r²SCAN single point (6 atoms, 640 k-points): 20 s on 4 vCPUs (AMD EPYC).", "Together these used 9.0 vCPU-minutes."]}}